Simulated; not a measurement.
{"formula": "Tl3Mg2PaSe6", "space_group": "C2/m", "property": "Bader charges", "method": {"name": "r²SCAN+rVV10, with Bader's analysis of the density", "program": "our DFT code", "known_error": "In our tests on over 100 crystals, our DFT code's and VASP's mean charges of an element differed by 0.01 e in the median, and by about 0.3 e at most, in perchlorates, where our DFT code's match a calculation with all the electrons."}, "notes": ["A Bader charge is not an oxidation state: in a salt it's usually smaller, and in an alloy it also counts how the atoms share the space.", "Our own script averages the atoms' charges, and gives any maximum of the density on a bond between two like atoms of a non-metal or metalloid to those atoms.", "The values leave out spin–orbit coupling.", "The remaining notes are on the crystal's structure and ground state.", "Few compounds of Pa have been made, so a missing competing phase is likelier than usual.", "The gap in r²SCAN+rVV10 is typically 20 to 30% too narrow, by our tests.", "With spin–orbit coupling a gap in r²SCAN+rVV10 is usually too narrow, so it needn't be nearer the real one than the gap without."], "structure": {"cell": {"a": 6.915, "b": 11.98, "c": 8.069, "beta": 106.55}, "sites": [["Tl", "2a", 0, 0, 0], ["Tl", "4g", 0, 0.3334, 0], ["Mg", "4h", 0, 0.1667, 0.5], ["Pa", "2d", 0, 0.5, 0.5], ["Se", "4i", 0.2331, 0, 0.7004], ["Se", "8j", 0.2333, 0.3333, 0.6994]], "relaxed_in": "r²SCAN+rVV10", "starting_structure": "a calculated one from the Alexandria database"}, "values": {"mean_charges_e": {"Tl": 0.56, "Mg": 1.68, "Pa": 2.17, "Se": -1.2}, "mean_basin_volumes_Å3": {"Tl": 29.6, "Mg": 6.3, "Pa": 19.8, "Se": 33.2}}, "ground_state": {"method": "r²SCAN+rVV10", "program": "our DFT code", "energy_above_hull_meV_per_atom": 0, "magnetic_order": "none"}, "run_times": {"this_property": ["Our DFT code, r²SCAN+rVV10 single point with Bader charges (12 atoms, 120 k-points): 23 s on 16 vCPUs (Intel Xeon)."]}}